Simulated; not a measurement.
{"formula": "GaNbF6", "space_group": "R-3", "property": "spin–orbit splittings at the band edges", "method": {"name": "r²SCAN with spin–orbit coupling", "program": "dft", "known_error": "In our tests on 11 semiconductors with no atom heavier than tellurium, r²SCAN's split-off energies were typically 5% under the measured ones (in Carrier and Wei, arXiv:cond-mat/0403409), while its gaps are usually too narrow, and its spin splittings have had only one test against measurement (Sakano et al., arXiv:1205.3005)."}, "notes": ["The bands, and so the gap, were made self-consistent with spin–orbit coupling, with no atom moved.", "The crystal has an inversion, which with time reversal keeps every level twofold, so no band's spins are split.", "Coordinates of k are in the reciprocal axes of the conventional cell.", "The remaining notes are on the crystal's structure and ground state.", "The gap of a halide in r²SCAN is typically 25 to 35% too narrow, by our tests."], "caution": "Some of these results are doubtful; see the notes after them.", "values": {"r²SCAN_gap_without_the_coupling_eV": 3.49, "r²SCAN_gap_with_the_coupling_eV": 3.47, "valence_top_at": "zone-boundary point k = (0.5, 0, 0.5)", "conduction_bottom_at": "zone-boundary point k = (0.5, 0, 0.5)", "valence_spin_splitting_meV": 0, "valence_spin_splitting_coefficient_α_eV_Å": 0, "conduction_spin_splitting_meV": 0, "conduction_spin_splitting_coefficient_α_eV_Å": 0}, "structure": {"cell": {"a": 5.301, "c": 17.338}, "sites": [["Ga", "3a", 0, 0, 0], ["Nb", "3b", 0, 0, 0.5], ["F", "18f", -0.0034, 0.2902, 0.5643]], "relaxed_in": "r²SCAN", "starting_structure": "a calculated one, made by putting other elements into a structure from the Materials Project or the Crystallography Open Database and relaxing it with the learned potential PET-OMat"}, "ground_state": {"method": "r²SCAN", "program": "dft", "energy_above_hull_meV_per_atom": 74, "magnetic_order": "none"}, "notes_on_the_results": {"notes": ["Without the coupling, the conduction edge at the zone-boundary point k = (0.5, 0, 0.5) has three levels within 152 meV. With it, the second pair of levels there lies 82 meV higher than the first, and the third 213 meV higher. The closest fit to one threefold level has a split-off energy of 128 meV, with the reverse of the coupling's sign in p orbitals. That doesn't count as a value, since unrelated levels can fit an energy so far under their spread by chance.", "Without the coupling, the valence edge isn't a threefold level that lies clear of the other bands, so it gets no split-off energy."]}, "run_times": {"this_property": ["r²SCAN+SOC single point with band energies (8 atoms, 81 k-points, with a search for the band edges over many further k-points): 9 s on 16 vCPUs (AMD EPYC)."]}}